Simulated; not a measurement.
{"formula": "Rb3K2AgF6", "space_group": "C2/m", "property": "orbital make-up of the electronic states", "method": {"name": "r²SCAN, with Löwdin's projections of the states", "program": "our DFT code", "known_error": "In our tests on 61 crystals, our DFT code and VASP agreed within 0.05 eV on a centre and 1 point on a share nine times in ten, but another choice of orbitals often changes a share by 10 to 60% of itself, and typically moves a centre by 0.1 eV, or by 0.3 for an early metal's d and 0.7 for a metal's p."}, "notes": ["Our DFT code projects the states on free atoms' orbitals, made orthogonal by Löwdin's method, and our own script averages over energy, so counts and shares are approximate.", "A shell's centre is the mean energy of the middle 80% of its filled states, over all its element's atoms, and its marks are the means around their 10% and 90% points. Its count includes its share of the bonds, so a formally empty shell has one too.", "What a shell has below the lowest energy that is counted, as in the 2s bands of N, O and F, is left out, so its count can be short.", "Energies are from the valence-band top, and states are counted down to −12 eV, or −17 for Rb 4p and K 3p. A shell may have gaps between its marks, so its centre is a mean and needn't be a level. Weight in a distant band can pull a mark far out, and the centre too.", "The shares of the highest filled and the lowest empty state are means over any states that are degenerate with them. Those within 0.3 eV can differ, since a flatter band nearby can outweigh that state.", "These states are calculated without spin–orbit coupling, which would split Rb 4p.", "The remaining notes are on the crystal's structure and ground state.", "r²SCAN puts Cu's and Ag's filled d levels too high, so such a compound's gap is typically 1 to 2 eV too narrow, and can close."], "caution": "Some of these results are doubtful; see the notes after them.", "values": {"filled_shells": {"Rb 4p": {"electrons_per_atom": 6.0, "centre_eV": -9.16, "lower_mark_eV": -9.5, "upper_mark_eV": -8.9}, "K 3p": {"electrons_per_atom": 6.0, "centre_eV": -11.46, "lower_mark_eV": -11.6, "upper_mark_eV": -11.3}, "Ag 4d": {"electrons_per_atom": 10.0, "centre_eV": -0.77, "lower_mark_eV": -2.6, "upper_mark_eV": 0.0}, "F 2p": {"electrons_per_atom": 5.8, "centre_eV": -2.32, "lower_mark_eV": -2.8, "upper_mark_eV": -1.8}}, "shares_within_0.3_eV_of_the_valence_band_top_percent": {"Ag 4d": 73, "F 2p": 25, "the rest": 1}, "shares_within_0.3_eV_of_the_conduction_band_bottom_percent": {"F 2p": 6, "the rest": 94}, "shares_of_the_highest_filled_state_percent": {"Ag 4d": 72, "F 2p": 27, "the rest": 1}, "shares_of_the_lowest_empty_state_percent": {"F 2p": 4, "the rest": 96}}, "structure": {"cell": {"a": 6.611, "b": 11.458, "c": 6.592, "beta": 109.51}, "sites": [["Rb", "2a", 0, 0, 0], ["Rb", "4g", 0, 0.3345, 0], ["K", "4h", 0, 0.167, 0.5], ["Ag", "2d", 0, 0.5, 0.5], ["F", "4i", 0.2541, 0, 0.7271], ["F", "8j", 0.2377, 0.3388, 0.7292]], "relaxed_in": "r²SCAN", "starting_structure": "a calculated one from the Alexandria database"}, "ground_state": {"method": "r²SCAN", "program": "our DFT code", "energy_above_hull_meV_per_atom": 31, "magnetic_order": "none"}, "notes_on_the_results": {"notes": ["The highest energy at which Rb 4p holds most of the states is −8.81 eV, and the next band begins 5.70 eV above that. The highest energy at which K 3p holds most of the states is −11.31 eV, and the next band begins 1.65 eV above that.", "The rest of the states lies in shells that aren't named, such as most elements' outer s, or in no orbital, as between the atoms. At the conduction-band bottom it is so large that the named shells are a poor description. Most metals' empty p shells aren't projected on, so their neighbours' counts and shares take in part of that weight."]}, "run_times": {"this_property": ["Our DFT code, r²SCAN single point with density of states (12 atoms, 100 k-points, 900-point k-mesh for the density of states): 22 s on 16 vCPUs (Intel Xeon)."]}}